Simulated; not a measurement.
{"material": "amorphous SiO₂/largely crystalline HfO₂ with an oxide layer of 50% Ca and 50% Ga", "family": "dipole layers between amorphous silica and largely crystalline hafnia", "design": {"dopant": "Ca", "codopant": "Ga", "share": 50}, "added_cations_1e14_per_cm2": {"Ca": 3.63, "Ga": 3.63}, "method": "Learned potentials made this structure. NEP89 quenched the two films, and PET-MAD relaxed them, and then, with every mass set to 25 u, melted the middle of the stack at 5000 K, held it at 3200 K for 4.5 ps, cooled it to 1400 K in 9 ps and then to 100 K, and relaxed it. r²SCAN at 500 eV (PAW, Γ point, dipole correction) then relaxed it for up to 12 steps, towards 0.12 eV/Å. Atoms tagged 0 stayed where the potentials put them, and those tagged 2 moved as one body. The undoped stacks' and crystalline oxides' values were calculated beforehand in the DFT code, with the same PAW files. A threshold shift is the vacuum step of a blank, which is the same stack with a layer of HfO₂, less this stack's.", "check_against_measurements": "This method missed its check: for six elements, differences between mean shifts were 0.32 V off, where 0.25 was allowed and predicting no change gives 0.44. That supports a large change's direction, and not its size. The other quantities are unchecked. No measured shift was compared for Ca. No measured shift was compared for Ga.", "limits": "There is no silicon channel, gate metal or fixed charge, and the layer was put at the interface by hand. The potentials have no explicit long-range electrostatics. PET-MAD's energies favour large dipoles more than r²SCAN's do, so it probably exaggerates differences between layers. The slab's free faces can set its gap. The melt's height is fixed by an assumed volume for each oxide, which the added thickness mostly repeats.", "note": "This is one small glass. Its step scatters from glass to glass by 0.6 to 1.2 V, depending on the layer, so only the mean of many is a prediction. A state's shares are as the DFT code divides it among the atoms, and another division would give other shares.", "zero_of_the_shifts": "The blank only adds HfO₂ to HfO₂, which should shift nothing, yet its vacuum step lies 0.26 ± 0.05 V from that of the stack with no layer, for an unknown cause. So the zero of these shifts is unsure by about that much, and those from the blank were mostly more negative than the measured ones.", "threshold_shift_of_all_cells_V": {"mean": -0.454, "standard_error": 0.081, "cells": 127, "mean_from_the_stack_with_no_layer": -0.193}, "r2SCAN": {"vacuum_step_hafnia_less_silica_eV": -1.486, "slab_gap_eV": 4.135, "highest_filled_state_shares": {"O": 0.94, "Si": 0.0, "Hf": 0.05, "Ga": 0.01, "Ca": 0.0}, "lowest_empty_state_shares": {"O": 0.39, "Si": 0.0, "Hf": 0.61, "Ga": 0.0, "Ca": 0.0}, "threshold_shift_V": -0.194, "largest_force_left_eV_per_angstrom": 0.104, "dopants": {"Ca": {"effective_coordination_number": 4.22, "oxygen_bond_angstrom": 2.312, "share_of_its_oxygens_on_Si": 0.62, "share_of_its_oxygens_on_Hf": 0.38}, "Ga": {"effective_coordination_number": 3.95, "oxygen_bond_angstrom": 1.843, "share_of_its_oxygens_on_Si": 0.67, "share_of_its_oxygens_on_Hf": 0.33}}, "Si_O_Si_bridges": 40, "oxygens_on_one_Si": 16, "O_O_bonds": 0}, "structure_from_the_learned_potentials": {"cell_angstrom": [10.5, 10.5, 29.0], "elements": "O O Si O O Si O Si Si O O O Si O O O O O O O O O O Si O O O O O Si Si O Si Si O O O O Si O O O O Si Si O Si Si Si O O Si Si O Si O O O Si O O O Si O Si O O Si O O O Si O O Hf O O O Hf O Hf O O O O O O Hf O O Hf O O O O O Hf O Hf O Hf O Hf O Hf Hf O Hf Hf Hf O Hf O O Hf O O Hf O Hf O Hf O O O O O O O O Hf Hf O Hf O O O O Hf O Hf O O O Ga O Ga O O Ca O O Ga Ca Ca O O O O Ca Ga O", "tags": "101110010000011110111100011001100101111000100010100000101101001000011010121221211211122112111121122211222212222121212122112212211112111222211212111111111111111111", "positions_angstrom": [[6.535, 7.363, 11.315], [4.267, 9.809, 8.922], [5.034, 0.96, 14.254], [1.716, 7.92, 15.474], [4.667, 0.049, 15.547], [1.011, 0.326, 6.875], [6.202, 9.382, 7.002], [8.862, 0.251, 11.915], [4.406, 6.244, 7.344], [1.91, 1.123, 5.773], [3.037, 5.492, 7.734], [6.726, 3.792, 5.314], [10.164, 8.204, 6.762], [1.097, 6.526, 10.146], [7.841, 1.495, 11.533], [4.427, 0.484, 12.829], [2.349, 7.125, 13.079], [7.624, 4.59, 7.732], [2.291, 9.781, 10.749], [10.365, 0.21, 11.211], [4.651, 3.232, 12.057], [3.346, 1.475, 9.953], [8.337, 10.475, 7.992], [10.288, 6.881, 9.304], [7.386, 8.302, 9.041], [1.947, 4.1, 9.51], [8.135, 9.422, 11.386], [5.408, 3.419, 7.596], [9.9, 5.67, 8.298], [1.331, 0.025, 11.92], [8.926, 7.439, 14.592], [10.489, 1.35, 7.58], [3.357, 1.663, 6.3], [2.17, 5.356, 10.546], [8.288, 2.269, 6.66], [3.919, 5.055, 13.73], [3.584, 6.026, 10.716], [0.379, 9.678, 17.911], [7.77, 8.076, 10.586], [9.252, 4.658, 5.81], [2.946, 2.609, 7.581], [0.332, 9.541, 6.149], [8.55, 5.943, 14.023], [2.288, 4.052, 7.909], [7.985, 3.82, 6.342], [8.599, 2.178, 9.296], [8.019, 2.847, 10.619], [4.647, 9.438, 7.381], [2.88, 0.051, 9.402], [0.233, 6.815, 6.127], [1.908, 10.267, 8.099], [6.268, 4.406, 8.585], [8.918, 1.454, 7.899], [4.84, 5.424, 5.978], [4.933, 3.786, 13.547], [10.433, 8.205, 8.376], [1.542, 9.579, 13.218], [6.712, 3.802, 10.064], [7.622, 9.087, 7.656], [9.086, 7.072, 10.446], [4.16, 0.255, 6.528], [5.475, 5.844, 8.552], [1.306, 8.138, 13.933], [4.175, 7.852, 7.134], [10.364, 5.351, 6.765], [8.543, 8.26, 6.603], [1.026, 4.237, 6.908], [2.404, 5.5, 13.388], [7.678, 8.448, 14.461], [4.233, 2.712, 5.384], [6.447, 4.315, 13.799], [5.255, 3.833, 5.999], [1.462, 5.14, 14.654], [6.688, 0.757, 23.626], [6.683, 2.472, 19.437], [6.691, 4.256, 23.636], [1.437, 0.754, 23.626], [8.509, 9.1, 18.673], [2.732, 9.497, 23.257], [0.674, 7.736, 19.851], [7.004, 5.919, 19.619], [9.458, 2.504, 21.867], [8.943, 2.911, 14.539], [8.339, 0.198, 16.375], [9.323, 0.431, 13.442], [9.13, 7.756, 23.678], [6.736, 6.003, 21.674], [4.375, 4.55, 18.242], [5.475, 4.319, 20.042], [6.733, 9.506, 21.669], [1.664, 5.865, 19.54], [0.206, 0.718, 20.04], [3.581, 5.84, 16.788], [7.958, 4.097, 19.75], [6.737, 2.513, 21.672], [2.585, 3.958, 18.947], [9.251, 4.089, 18.203], [1.485, 6.0, 21.674], [2.735, 2.5, 23.26], [6.689, 7.758, 23.627], [6.806, 9.646, 19.597], [7.99, 0.818, 19.736], [7.984, 9.503, 23.252], [4.205, 9.499, 21.867], [0.071, 0.754, 22.152], [7.985, 2.502, 23.256], [5.495, 0.742, 19.989], [7.985, 6.003, 23.259], [2.734, 5.998, 23.262], [0.07, 7.753, 22.153], [3.878, 7.75, 23.684], [6.478, 9.421, 15.752], [3.883, 4.249, 23.686], [9.357, 7.495, 16.149], [5.319, 7.751, 22.156], [3.519, 6.358, 19.253], [4.207, 6.001, 21.873], [9.276, 0.669, 18.187], [1.437, 7.75, 23.629], [0.074, 4.254, 22.157], [8.081, 2.421, 17.919], [1.675, 9.67, 19.425], [9.129, 0.751, 23.677], [9.456, 9.504, 21.861], [5.302, 7.884, 15.974], [3.877, 0.745, 23.68], [1.487, 2.51, 21.673], [3.231, 8.962, 18.386], [0.077, 2.419, 17.994], [5.899, 7.763, 19.91], [4.63, 7.61, 17.803], [5.324, 4.253, 22.16], [5.237, 2.747, 17.974], [1.363, 2.445, 19.539], [2.62, 0.973, 19.171], [4.21, 2.503, 21.873], [1.483, 9.501, 21.67], [9.133, 4.252, 23.68], [5.319, 0.751, 22.154], [0.265, 4.293, 19.992], [9.889, 7.782, 17.982], [1.44, 4.253, 23.634], [8.805, 6.32, 18.881], [9.457, 6.003, 21.87], [7.979, 4.426, 14.944], [0.808, 6.083, 17.678], [3.638, 1.77, 11.731], [5.909, 5.924, 17.979], [5.93, 9.505, 17.79], [7.481, 5.486, 12.057], [4.652, 2.53, 14.571], [1.822, 1.541, 12.288], [8.38, 1.197, 14.803], [0.073, 3.134, 12.902], [4.279, 0.628, 17.768], [1.735, 4.741, 12.07], [10.238, 7.821, 13.679], [6.653, 0.653, 14.315], [8.942, 3.845, 11.452], [4.253, 7.92, 11.377], [1.906, 6.201, 16.143], [8.384, 4.773, 16.641]]}, "structure_after_r2SCAN": {"cell_angstrom": [10.5, 10.5, 29.0], "elements": "O O Si O O Si O Si Si O O O Si O O O O O O O O O O Si O O O O O Si Si O Si Si O O O O Si O O O O Si Si O Si Si Si O O Si Si O Si O O O Si O O O Si O Si O O Si O O O Si O O Hf O O O Hf O Hf O O O O O O Hf O O Hf O O O O O Hf O Hf O Hf O Hf O Hf Hf O Hf Hf Hf O Hf O O Hf O O Hf O Hf O Hf O O O O O O O O Hf Hf O Hf O O O O Hf O Hf O O O Ga O Ga O O Ca O O Ga Ca Ca O O O O Ca Ga O", "tags": "101110010000011110111100011001100101111000100010100000101101001000011010121221211211122112111121122211222212222121212122112212211112111222211212111111111111111111", "positions_angstrom": [[6.481, 7.29, 11.259], [4.267, 9.809, 8.922], [4.778, 0.966, 14.14], [1.335, 7.886, 15.417], [4.365, 0.029, 15.394], [1.011, 0.326, 6.875], [6.202, 9.382, 7.002], [8.734, 0.209, 11.89], [4.406, 6.244, 7.344], [1.91, 1.123, 5.773], [3.037, 5.492, 7.734], [6.726, 3.792, 5.314], [10.164, 8.204, 6.762], [1.118, 6.545, 10.108], [7.692, 1.42, 11.456], [4.218, 0.487, 12.705], [2.058, 7.101, 13.061], [7.624, 4.59, 7.732], [2.208, 9.783, 10.736], [10.221, 0.155, 11.166], [4.406, 3.296, 11.979], [3.262, 1.475, 9.898], [8.337, 10.475, 7.992], [10.288, 6.881, 9.304], [7.386, 8.302, 9.041], [1.95, 4.097, 9.504], [8.016, 9.357, 11.422], [5.408, 3.419, 7.596], [9.9, 5.67, 8.298], [1.19, 0.01, 11.867], [8.605, 7.435, 14.446], [10.489, 1.35, 7.58], [3.357, 1.663, 6.3], [2.141, 5.346, 10.544], [8.288, 2.269, 6.66], [3.65, 5.05, 13.743], [3.547, 6.011, 10.801], [-0.018, 9.613, 17.768], [7.734, 8.022, 10.58], [9.252, 4.658, 5.81], [2.946, 2.609, 7.581], [0.332, 9.541, 6.149], [8.295, 5.914, 13.914], [2.288, 4.052, 7.909], [7.985, 3.82, 6.342], [8.599, 2.178, 9.296], [7.957, 2.789, 10.61], [4.647, 9.438, 7.381], [2.858, 0.025, 9.401], [0.233, 6.815, 6.127], [1.908, 10.267, 8.099], [6.268, 4.406, 8.585], [8.918, 1.454, 7.899], [4.84, 5.424, 5.978], [4.664, 3.801, 13.485], [10.433, 8.205, 8.376], [1.322, 9.568, 13.178], [6.671, 3.776, 10.056], [7.622, 9.087, 7.656], [9.08, 7.061, 10.435], [4.16, 0.255, 6.528], [5.475, 5.844, 8.552], [0.999, 8.132, 13.862], [4.175, 7.852, 7.134], [10.364, 5.351, 6.765], [8.543, 8.26, 6.603], [1.026, 4.237, 6.908], [2.147, 5.486, 13.35], [7.332, 8.414, 14.29], [4.233, 2.712, 5.384], [6.18, 4.306, 13.728], [5.255, 3.833, 5.999], [1.129, 5.062, 14.544], [6.265, 0.69, 23.46], [6.27, 2.417, 19.27], [6.268, 4.19, 23.47], [1.013, 0.688, 23.461], [8.109, 9.053, 18.553], [2.309, 9.431, 23.092], [0.272, 7.673, 19.685], [6.568, 5.866, 19.456], [9.035, 2.438, 21.701], [8.671, 2.896, 14.52], [7.985, 0.124, 16.264], [9.153, 0.449, 13.419], [8.706, 7.69, 23.513], [6.313, 5.937, 21.509], [3.958, 4.486, 18.078], [5.041, 4.256, 19.87], [6.31, 9.44, 21.503], [1.262, 5.798, 19.391], [-0.213, 0.661, 19.878], [3.166, 5.806, 16.635], [7.524, 4.049, 19.598], [6.314, 2.447, 21.507], [2.163, 3.899, 18.773], [8.855, 4.033, 18.084], [1.061, 5.934, 21.509], [2.312, 2.434, 23.094], [6.265, 7.691, 23.462], [6.388, 9.579, 19.441], [7.558, 0.765, 19.586], [7.561, 9.437, 23.087], [3.781, 9.433, 21.701], [-0.353, 0.688, 21.987], [7.562, 2.436, 23.091], [5.071, 0.671, 19.814], [7.562, 5.937, 23.094], [2.31, 5.932, 23.096], [-0.353, 7.687, 21.988], [3.455, 7.684, 23.519], [6.142, 9.377, 15.609], [3.46, 4.183, 23.521], [8.979, 7.492, 16.013], [4.896, 7.685, 21.991], [3.103, 6.294, 19.09], [3.784, 5.935, 21.708], [8.884, 0.616, 18.07], [1.013, 7.684, 23.464], [-0.35, 4.188, 21.991], [7.686, 2.371, 17.77], [1.274, 9.606, 19.264], [8.706, 0.685, 23.512], [9.033, 9.438, 21.695], [4.927, 7.853, 15.772], [3.454, 0.679, 23.514], [1.064, 2.444, 21.508], [2.824, 8.899, 18.222], [-0.318, 2.363, 17.833], [5.474, 7.702, 19.759], [4.223, 7.549, 17.598], [4.901, 4.187, 21.995], [4.825, 2.686, 17.806], [0.959, 2.384, 19.376], [2.2, 0.91, 18.997], [3.786, 2.437, 21.707], [1.06, 9.435, 21.505], [8.709, 4.185, 23.515], [4.895, 0.685, 21.989], [-0.158, 4.226, 19.833], [9.472, 7.729, 17.863], [1.017, 4.187, 23.469], [8.374, 6.292, 18.771], [9.034, 5.937, 21.705], [7.694, 4.418, 14.862], [0.363, 5.992, 17.546], [3.434, 1.811, 11.66], [5.484, 5.87, 17.808], [5.538, 9.425, 17.624], [7.274, 5.361, 11.955], [4.36, 2.523, 14.472], [1.639, 1.539, 12.238], [8.102, 1.173, 14.726], [-0.083, 3.148, 13.001], [3.875, 0.555, 17.618], [1.581, 4.716, 12.01], [9.931, 7.845, 13.561], [6.386, 0.664, 14.206], [8.84, 3.769, 11.498], [4.241, 7.896, 11.466], [1.475, 6.155, 16.044], [7.985, 4.801, 16.564]]}, "run_times": ["melt and quench of 2 cells with the learned potential PET-MAD, 64 runs (162 atoms): 1,924 to 5,153 s each on 4 vCPUs (AMD EPYC, Intel Xeon).", "r²SCAN relaxation, 127 runs (162 atoms): 104 to 951 s each on 16 vCPUs (AMD EPYC, Intel Xeon).", "HSE06 single point, 4 runs (162 atoms): 453 to 1,264 s each on 16 vCPUs (AMD EPYC, Intel Xeon)."]}